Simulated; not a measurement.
{"formula": "Na4SrAs2", "space_group": "R-3m", "property": "spin–orbit splittings at the band edges", "method": {"name": "r²SCAN with spin–orbit coupling", "program": "dft", "known_error": "In our tests on 11 semiconductors with no atom heavier than tellurium, r²SCAN's split-off energies were typically 5% under the measured ones (in Carrier and Wei, arXiv:cond-mat/0403409), while its gaps are usually too narrow, and its spin splittings have had only one test against measurement (Sakano et al., arXiv:1205.3005)."}, "notes": ["The bands, and so the gap, were made self-consistent with spin–orbit coupling, with no atom moved.", "The crystal has an inversion, which with time reversal keeps every level twofold, so no band's spins are split.", "Coordinates of k are in the reciprocal axes of the conventional cell."], "caution": "The crystal's structure or ground state is in some doubt; see the notes after the results.", "values": {"r²SCAN_gap_without_the_coupling_eV": 1.08, "r²SCAN_gap_with_the_coupling_eV": 1.05, "valence_top_at": "near k = (0.04, 0.04, 0)", "conduction_bottom_at": "Γ", "valence_spin_splitting_meV": 0, "valence_spin_splitting_coefficient_α_eV_Å": 0, "conduction_spin_splitting_meV": 0, "conduction_spin_splitting_coefficient_α_eV_Å": 0}, "structure": {"cell": {"a": 4.93, "c": 24.977}, "sites": [["Na", "6c", 0, 0, 0.1381], ["Na", "6c", 0, 0, 0.4099], ["Sr", "3a", 0, 0, 0], ["As", "6c", 0, 0, 0.258]], "relaxed_in": "r²SCAN+rVV10", "starting_structure": "a calculated one from the Alexandria database"}, "ground_state": {"method": "r²SCAN+rVV10", "program": "dft", "energy_above_hull_meV_per_atom": 38, "magnetic_order": "none"}, "notes_on_the_results": {"notes": ["Without the coupling, neither edge is a threefold level that lies clear of the other bands, so no split-off energy is given.", "The remaining notes are on the crystal's structure and ground state.", "At its size, the gap in r²SCAN+rVV10 is typically 20 to 40% too narrow, by our tests, and can be under half the real one."]}, "run_times": {"this_property": ["r²SCAN single point, 2 runs (7 atoms): 7 s (64 k-points) and 13 s (256 k-points) on 4 vCPUs (Intel Xeon).", "r²SCAN single point with band energies, 2 runs (7 atoms, 64 k-points): 4 s (bands at 18 k-points) and 11 s (bands at 56 k-points) on 4 vCPUs (Intel Xeon).", "r²SCAN+SOC single point with band energies (7 atoms, 64 k-points, with a search for the band edges over many further k-points): 6 s on 16 vCPUs (Intel Xeon).", "Together these used 3.9 vCPU-minutes."]}}